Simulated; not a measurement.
{"formula": "Zr2FeH5", "space_group": "P4/ncc", "property": "relaxed structure and formation energy", "method": {"name": "r²SCAN", "program": "dft", "known_error": "On magnetic metals in our tests, it missed measured formation enthalpies by 0.08 eV per atom and volumes by 2% on average. Its competing phases and elements may have used one too. Put on one zero, their energies agreed within 0.13 meV per atom in nine of ten, but about one magnetic run in fifty ended in another state."}, "notes": ["A learned potential took the relaxation's first steps, and DFT finished it. No distortion of lower symmetry was looked for, except any that an order of spins or orbitals brings, so the crystal may be unstable against one.", "The hull is built from a list of measured and predicted phases of these elements, in the same method. Most of those were relaxed by a learned potential and then loosely by DFT, which in a few left the potential's cell as it was.", "In our tests the cohesive energies of 22 transition metals missed by 0.4 eV per atom on average, and a compound carries its elements' errors in proportion.", "The states at the Fermi level are averaged over about 0.1 eV.", "The formation energy leaves out zero-point energy, which matters with so much hydrogen.", "A label such as H1 counts that element's sites, in the structure's order.", "Our list of phases has no other structure of this formula, so none was compared.", "r²SCAN can give a metal moments that are too large, or that the real one lacks, and can choose the wrong order.", "r²SCAN puts the magnetic metals Cr, Fe and Co too low in energy beside many of their compounds, so this crystal's energy above the hull may be too high."], "values": {"formation_energy_eV_per_atom": -0.423, "energy_above_hull_meV_per_atom": 65, "cohesive_energy_eV_per_atom": 3.89, "band_gap_eV": 0.0, "states_at_fermi_level_per_eV_per_atom": 0.2, "unenhanced_sommerfeld_coefficient_mJ_per_K2_per_mol_of_atoms": 0.46, "density_g_per_cm3": 5.97, "volume_Å3_per_atom": 8.46, "magnetic_order": "antiferromagnetic", "kind_of_order_is_decided_in_this_method": true, "net_moment_μB_per_formula_unit": 0.0, "dimensions_of_bonding": 3, "is_polar": false, "nearest_neighbours_Å": {"Fe–H": 1.66, "Zr–H": 2.04, "H–H": 2.07}, "neighbours": {"Zr": "8 H at 2.04 to 2.15 Å, 4 Fe (2 at 2.92 and 2 at 2.99 Å) and 11 Zr at 3.16 to 3.65 Å", "Fe": "4 H at 1.66 Å, 2 Fe at 2.85 Å and 8 Zr (4 at 2.92 and 4 at 2.99 Å)", "H1": "4 H at 2.07 Å and 4 Zr at 2.13 Å", "H2": "1 Fe at 1.66 Å and 3 Zr (1 at 2.04, 1 at 2.08 and 1 at 2.15 Å)"}, "lowest_mixture_of_other_formulas": [{"formula": "ZrH2", "space_group": "I4/mmm", "share_of_atoms": 0.656, "formation_energy_eV_per_atom": -0.633, "structure_is_from": "the Materials Project"}, {"formula": "ZrFeH6", "space_group": "F-43m", "share_of_atoms": 0.25, "formation_energy_eV_per_atom": -0.291, "structure_is_from": "our own calculations"}, {"formula": "Fe", "share_of_atoms": 0.094}], "energy_above_that_mixture_meV_per_atom": 65}, "structure": {"origin_choice": 2, "cell": {"a": 6.895, "c": 5.692}, "sites": [["Zr", "8f", 0.0879, 0.9121, 0.25], ["Fe", "4c", 0.25, 0.25, 0.013], ["H", "4b", 0.75, 0.25, 0], ["H", "16g", 0.0309, 0.1634, 0.0736]], "relaxed_in": "r²SCAN", "before_relaxation": {"source": "a calculated one from the Materials Project", "space_group": "P4/ncc", "origin_choice": 2, "cell": {"a": 6.856, "c": 5.653}, "sites": [["Zr", "8f", 0.0889, 0.9111, 0.25], ["Fe", "4c", 0.25, 0.25, 0.0142], ["H", "4b", 0.75, 0.25, 0], ["H", "16g", 0.0379, 0.1662, 0.0693]]}}, "notes_on_the_results": {"notes": ["Through its 8 H, Zr shares edges with 7 Zr and 2 Fe, and corners with 4 Zr and 2 Fe. Through its 4 H, Fe shares edges with 4 Zr, and corners with 4 Zr.", "The formation energy is relative to ω-Zr (lower in r²SCAN than its usual form), ferromagnetic bcc Fe and H₂ molecules.", "The relaxed crystal is itself among the listed phases, one from the Materials Project, and the Materials Project or the COD lists a sample in its space group."]}, "run_times": {"relaxation_and_ground_state": ["The learned potential PET-OMat, first guess at the structure, which DFT may not use (32 atoms): 8 s on 4 vCPUs (Intel Xeon).", "r²SCAN single point, 2 runs (32 atoms): 19 s (160 k-points, light settings) and 24 s (36 k-points, spin-polarised) on 4 vCPUs (AMD EPYC).", "r²SCAN single point, 23 runs (spin-polarised): from 12 s (32 atoms, 192 k-points, light settings) to 89 s (64 atoms, 90 k-points, light settings) on 16 vCPUs, summing to 11 min.", "r²SCAN relaxation, 5 runs: from 11 s (32 atoms, 144 k-points, 7 steps) to 85 s (64 atoms, 72 k-points, spin-polarised, 8 steps) on 16 vCPUs (AMD EPYC), summing to 3.0 min.", "r²SCAN single point (64 atoms, 72 k-points, spin-polarised, light settings): 60 s on 16 vCPUs (AMD EPYC).", "r²SCAN single point with band energies (32 atoms, 300 k-points, bands at 120 k-points, spin-polarised): 39 s on 16 vCPUs (AMD EPYC).", "Together these used 4.3 vCPU-hours."]}}